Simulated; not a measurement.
{"formula": "SrMgAu2Ga2", "space_group": "P-3m1", "property": "relaxed structure and formation energy", "method": {"name": "r²SCAN", "program": "our DFT code", "known_error": "On alloys and other crystals with few anions or none in our tests, it missed measured formation enthalpies by 0.05 eV per atom and volumes by 1.5% on average. Its competing phases and elements may have used any of our builds. Put on one zero, their energies agreed within 0.13 meV per atom in nine of ten, but about one magnetic run in fifty ended in another state."}, "notes": ["A learned potential took the relaxation's first steps, and DFT finished it. No distortion of lower symmetry was looked for, except any that an order of spins or orbitals brings, so the crystal may be unstable against one.", "The values with spin–orbit coupling rest on a further run, with no atom moved. All the others leave it out. In our tests on six compounds, our DFT code and VASP differed by 0.01 eV per atom on average in the coupling's effect on the formation energy.", "The hull is built from a list of measured and predicted phases of these elements, in the same method. Most of those were relaxed by a learned potential and then loosely by DFT, which in a few left the potential's cell as it was.", "In our tests the cohesive energies of 22 transition metals missed by 0.4 eV per atom on average, and a compound carries its elements' errors in proportion.", "The states at the Fermi level are averaged over about 0.1 eV.", "The formation energy is relative to fcc Sr (ferromagnetic in r²SCAN, unlike the real metal; the moments lower that metal by about 8 meV per Sr atom), hcp Mg, fcc Au and α-Ga.", "Our list of phases has no other structure of this formula, so none was compared."], "structure": {"cell": {"a": 4.456, "c": 7.474}, "sites": [["Sr", "1a", 0, 0, 0], ["Mg", "1b", 0, 0, 0.5], ["Au", "2d", "1/3", "2/3", 0.3125], ["Ga", "2d", "1/3", "2/3", 0.6993]], "relaxed_in": "r²SCAN", "before_relaxation": {"source": "a calculated one from the Alexandria database", "space_group": "P-3m1", "cell": {"a": 4.528, "c": 7.412}, "sites": [["Sr", "1a", 0, 0, 0], ["Mg", "1b", 0, 0, 0.5], ["Au", "2d", "1/3", "2/3", 0.3099], ["Ga", "2d", "1/3", "2/3", 0.7022]]}}, "values": {"formation_energy_eV_per_atom": -0.644, "energy_above_hull_meV_per_atom": 0, "cohesive_energy_eV_per_atom": 3.32, "band_gap_eV": 0.0, "states_at_fermi_level_per_eV_per_atom": 0.3, "unenhanced_sommerfeld_coefficient_mJ_per_K2_per_mol_of_atoms": 0.71, "density_g_per_cm3": 8.34, "volume_Å3_per_atom": 21.42, "magnetic_order": "none", "formation_energy_with_spin_orbit_eV_per_atom": -0.66, "band_gap_with_spin_orbit_eV": 0.0, "states_at_fermi_level_with_spin_orbit_per_eV_per_atom": 0.32, "dimensions_of_bonding": 3, "is_polar": false, "nearest_neighbours_Å": {"Au–Ga": 2.57, "Mg–Au": 2.93, "Sr–Ga": 3.42}, "neighbours": {"Sr": "6 Ga at 3.42 Å, 6 Au at 3.47 Å and 2 Mg at 3.74 Å", "Mg": "6 Au at 2.93 Å, 6 Ga at 2.97 Å and 2 Sr at 3.74 Å", "Au": "4 Ga (3 at 2.57 and 1 at 2.89 Å), 3 Mg at 2.93 Å and 3 Sr at 3.47 Å", "Ga": "4 Au (3 at 2.57 and 1 at 2.89 Å), 3 Mg at 2.97 Å and 3 Sr at 3.42 Å"}, "shortest_distances_of_other_pairs_Å": {"Au–Au": 3.8, "Ga–Ga": 3.94}, "lowest_mixture_of_other_formulas": [{"formula": "SrAuGa3", "space_group": "Cmcm", "share_of_atoms": 0.417, "formation_energy_eV_per_atom": -0.593, "structure_is_by_analogy": true}, {"formula": "MgAu", "space_group": "Pm-3m", "share_of_atoms": 0.333, "formation_energy_eV_per_atom": -0.61, "structure_is_from": "the Materials Project"}, {"formula": "SrAuGa", "space_group": "Imm2", "share_of_atoms": 0.25, "formation_energy_eV_per_atom": -0.726, "structure_is_from": "OQMD"}], "energy_above_that_mixture_meV_per_atom": -12}, "notes_on_the_results": {"notes": ["The relaxed crystal is itself among the listed phases, one from Alexandria.", "No lower state came from starting with parallel spins."]}, "run_times": {"relaxation_and_ground_state": ["The learned potential PET-MAD, first guess at the structure, which DFT may not use (6 atoms): 20 s on 4 vCPUs (AMD EPYC).", "Our DFT code, r²SCAN single point, 5 runs (6 atoms): from 6 s (288 k-points, light settings) to 13 s (847 k-points) on 4 vCPUs (AMD EPYC), summing to 52 s.", "Our DFT code, r²SCAN relaxation (6 atoms, 375 k-points, 5 steps): 13 s on 4 vCPUs (AMD EPYC).", "Our DFT code, r²SCAN relaxation (6 atoms, 847 k-points, 4 steps): 9 s on 16 vCPUs (AMD EPYC).", "Our DFT code, r²SCAN single point with band energies (6 atoms, 450 k-points, bands at 202 k-points): 16 s on 4 vCPUs (AMD EPYC).", "Our DFT code, r²SCAN single point with density of states (6 atoms, 196 k-points, 1,568-point k-mesh for the density of states): 9 s on 4 vCPUs (AMD EPYC).", "Our DFT code, r²SCAN+SOC single point with density of states (6 atoms, 196 k-points, 1,568-point k-mesh for the density of states): 17 s on 16 vCPUs (AMD EPYC).", "Together these used 14 vCPU-minutes."]}}